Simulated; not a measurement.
{"formula": "Cu2InGaTe4", "space_group": "I-42m", "property": "effective masses", "method": {"name": "r²SCAN+rVV10 without spin–orbit coupling or phonons, as the bare bands' conductivity masses, averaged over each edge's carriers at 300 K", "program": "The DFT code and BoltzTraP2 26.3.1"}, "notes": ["A carrier's mass is the harmonic mean over directions.", "The distance to the next band is the least at one k-point, among the states within 0.1 eV of the edge.", "Spin–orbit coupling on its heavy atoms can change the masses markedly.", "Spin–orbit coupling splits a degenerate valence top, and can make the holes' density-of-states mass lighter.", "Coordinates of k are in the reciprocal axes of the conventional cell.", "The remaining notes are on the crystal's structure and ground state.", "The ground state's two gaps alone don't show whether spin–orbit coupling has inverted the bands.", "r²SCAN+rVV10 puts Cu's and Ag's filled d levels too high, so such a compound's gap is typically 0.6 to 1.1 eV too narrow, and can close.", "With spin–orbit coupling a gap in r²SCAN+rVV10 is usually too narrow, unless the bands are inverted, so it needn't be nearer the real one than the gap without."], "caution": "Some of these results are doubtful; see the notes after them.", "structure": {"cell": {"a": 6.108, "c": 12.147}, "sites": [["Cu", "4d", 0, 0.5, 0.25], ["In", "2a", 0, 0, 0], ["Ga", "2b", 0, 0, 0.5], ["Te", "8i", 0.2376, 0.2376, 0.3631]], "relaxed_in": "r²SCAN+rVV10", "starting_structure": "a calculated one from the Alexandria database"}, "values": {"electron_mass_mₑ": 0.17, "electron_masses_by_direction_mₑ": {"in the ab plane": 0.16, "along c": 0.2}, "electron_density_of_states_mass_mₑ": 0.27, "effective_density_of_conduction_states_at_300_K_per_cm3": 3.6e+18, "conduction_bottom_at": "zone-boundary point k = (0.5, 0.5, 0)", "distance_to_the_next_conduction_band_eV": 1.3, "hole_mass_mₑ": 0.46, "hole_masses_by_direction_mₑ": {"in the ab plane": 0.47, "along c": 0.46}, "hole_density_of_states_mass_mₑ": 1.1, "effective_density_of_valence_states_at_300_K_per_cm3": 3e+19, "valence_top_at": "Γ", "distance_to_the_next_valence_band_eV": 0.0}, "ground_state": {"method": "r²SCAN+rVV10", "program": "dft", "energy_above_hull_meV_per_atom": 4, "magnetic_order": "none"}, "notes_on_the_results": {"notes": ["Two bands meet at the valence top.", "The gap of these bands, 0.29 eV, is well under HSE06's with spin–orbit coupling, 0.59, so a light band's mass is probably too light."], "on_the_method": {"known_error": "These bands' gap is far from HSE06's, which our tests don't cover, and a light band's mass can then be off by a factor of two or more."}}, "run_times": {"this_property": ["r²SCAN+rVV10 single point with band energies, 2 runs (8 atoms, 5×5×5 k-mesh): 26 s (bands at 30 k-points) and 39 s (bands at 1 k-point) on 4 vCPUs.", "r²SCAN+rVV10 single point with band energies, 5 runs (8 atoms, 5×5×5 k-mesh): from 12 s (bands at 127 k-points) to 45 s (bands at 320 k-points) on 16 vCPUs, summing to 2.4 min.", "BoltzTraP2, band interpolation and Boltzmann transport (8 atoms, 4 bands, 626 irreducible k-points): 12 s on 4 vCPUs (Intel Xeon).", "Together these used 43 vCPU-minutes."]}}